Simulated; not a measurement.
{"formula": "Cr4Mn", "space_group": "C2/m", "property": "magnetic moments under pressure", "method": {"name": "r²SCAN, from cells of slightly less and more volume with the shape and atoms relaxed, at 0 K", "program": "dft", "known_error": "In our tests of r²SCAN on three strongly magnetic metals, the net moment's fall with pressure was within 12% of the measured one in two of them, but three times too small in YFe₂, and in 29 crystals whose d ln m/d ln V was 1 or more, another meta-GGA found no magnetic order in half, and typically differed by a factor of two in the rest."}, "notes": ["The remaining notes are on the crystal's structure and ground state.", "Another structure of this formula, one from Alexandria in space group I4/m, lies 13 meV per atom below the crystal.", "r²SCAN puts the magnetic metals Cr, Fe and Co too low in energy beside many of their compounds, so one that has been made can seem unstable, most of all where that element is among its competing phases.", "r²SCAN can give a metal moments that are too large, or that the real one lacks, and can choose the wrong order.", "r²SCAN's large moments on Cr made several metals' volumes over 5% too large in our tests."], "caution": "Some of these results are doubtful; see the notes after them.", "structure": {"cell": {"a": 12.408, "b": 4.207, "c": 2.599, "beta": 96.67}, "sites": [["Cr", "4i", 0.2012, 0, 0.8061], ["Cr", "4i", 0.3998, 0, 0.5948], ["Mn", "2a", 0, 0, 0]], "relaxed_in": "r²SCAN", "starting_structure": "a calculated one from the Alexandria database"}, "values": {"log_moment_slope_with_log_volume": null, "hydrostatic_bulk_modulus_GPa": null}, "ground_state": {"method": "r²SCAN", "program": "dft", "energy_above_hull_meV_per_atom": 48, "magnetic_order": "antiferromagnetic"}, "notes_on_the_results": {"notes": ["Under pressure the cell's shape doesn't follow smoothly, so the numbers that follow may be far off, and don't count as results. With 2% less and more volume (steps of 0.02 in ln V), and the shape and atoms relaxed, in the same magnetic order, the pressure changes by +1.72 and −1.83 GPa, which is a bulk modulus of 88.6 GPa. Each 1% of volume changes a by 0.36%, b by 0.28% and c by 0.34%, and the angles too. The integral of the spin density's size, which is 3.10 μB per atom, changes by −2.78% when squeezed and by +2.36% when stretched, so d ln m/d ln V is 1.29."]}, "run_times": {"this_property": ["r²SCAN relaxation in a fixed cell, 9 runs (10 atoms, 768 k-points, spin-polarised): from 42 s (2 steps) to 1.8 min (4 steps) on 16 vCPUs (Intel Xeon), summing to 9.2 min."]}}